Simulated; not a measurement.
{"formula": "Mg6InSn5", "space_group": "Immm", "property": "orbital make-up of the electronic states", "method": {"name": "r²SCAN, with Löwdin's projections of the states", "program": "our DFT code", "known_error": "In our tests on 61 crystals, our DFT code and VASP agreed within 0.05 eV on a centre and 1 point on a share nine times in ten, but another choice of orbitals often changes a share by 10 to 60% of itself, and typically moves a centre by 0.1 eV, or by 0.3 for an early metal's d and 0.7 for a metal's p."}, "notes": ["Our DFT code projects the states on free atoms' orbitals, made orthogonal by Löwdin's method, and our own script averages over energy, so counts and shares are approximate.", "A shell's centre is the mean energy of the middle 80% of its filled states, over all its element's atoms, and its marks are the means around their 10% and 90% points. Its count includes its share of the bonds, so a formally empty shell has one too.", "Energies are from the Fermi level, and states are counted down to −17 eV. A shell may have gaps between its marks, so its centre is a mean and needn't be a level. Weight in a distant band can pull a mark far out, and the centre too.", "Densities of states are of both spins, and are converged to about 5%, except beside narrow peaks and in dips. Those at the Fermi level are averaged over about 0.1 eV, so beside a steep edge they take in its tail.", "The rest of the states lies in shells that aren't named, such as most elements' outer s, or in no orbital, as between the atoms. Most metals' empty p shells aren't projected on, so their neighbours' counts and shares take in part of that weight.", "These states are calculated without spin–orbit coupling, which would split In 5p and Sn 5p.", "The remaining notes are on the crystal's structure and ground state.", "r²SCAN puts grey tin, the reference for Sn, about 0.1 eV per atom too far below white tin, the metal (against the real difference in Mehl et al., arXiv:2010.07168). So a metal's formation energy can be about 0.1 eV too high for each Sn atom, as our fit to measured intermetallics also finds, with a wide scatter. That changes its energy above the hull only where elemental Sn is a competing phase."], "structure": {"cell": {"a": 4.655, "b": 8.545, "c": 14.088}, "sites": [["Mg", "4g", 0, 0.2532, 0], ["Mg", "8l", 0, 0.2483, 0.3329], ["In", "2b", 0, 0.5, 0.5], ["Sn", "2c", 0.5, 0.5, 0], ["Sn", "4i", 0, 0, 0.162], ["Sn", "4j", 0.5, 0, 0.331]], "relaxed_in": "r²SCAN", "starting_structure": "a calculated one from the Alexandria database"}, "values": {"filled_shells": {"In 5s": {"electrons_per_atom": 1.5, "centre_eV": -5.33, "lower_mark_eV": -8.7, "upper_mark_eV": -1.3}, "In 5p": {"electrons_per_atom": 2.7, "centre_eV": -3.22, "lower_mark_eV": -7.9, "upper_mark_eV": -0.6}, "Sn 5s": {"electrons_per_atom": 1.7, "centre_eV": -7.18, "lower_mark_eV": -9.7, "upper_mark_eV": -2.2}, "Sn 5p": {"electrons_per_atom": 3.3, "centre_eV": -3.04, "lower_mark_eV": -6.7, "upper_mark_eV": -0.7}}, "states_at_the_fermi_level_per_eV_per_atom": 0.32, "mean_states_per_eV_per_atom_in_ranges_from_the_fermi_level": {"−1.5 to 0 eV": 0.38, "−0.3 to 0 eV": 0.35, "0 to 0.3 eV": 0.35, "0 to 1.5 eV": 0.42}, "shares_at_the_fermi_level_percent": {"Sn 5p": 48, "In 5p": 10, "Sn 5s": 7, "In 5s": 2, "the rest": 33}, "states_at_the_fermi_level_per_eV_per_atom_of_its_element": {"In 5s": 0.086, "In 5p": 0.37, "Sn 5s": 0.053, "Sn 5p": 0.37}}, "ground_state": {"method": "r²SCAN", "program": "our DFT code", "energy_above_hull_meV_per_atom": 104, "magnetic_order": "none"}, "notes_on_the_results": {"notes": ["Within 1.5 eV of the Fermi level the density of states, per eV and atom and averaged over about 0.1 eV, is highest (0.48) at the upper end of that range. Within 1.5 eV of the Fermi level it is lowest (0.32) at +0.05 eV.", "The remaining notes are on the crystal's structure and ground state.", "The crystal's relaxation began in space group C2/m with 12 atoms in the primitive cell, and ended within 0.03 Å of the higher symmetry of space group Immm."]}, "run_times": {"this_property": ["Our DFT code, r²SCAN single point with density of states (12 atoms, 8×8×8 k-mesh, 15×15×15 k-mesh for the density of states): 1.9 min on 16 vCPUs (AMD EPYC)."]}}